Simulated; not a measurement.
{"property": "adsorption energy", "adsorbate": "Co(CO)3(NO)", "adsorbate_name": "tricarbonyl(nitrosyl)cobalt", "adsorbate_formula": "C3CoNO4", "surface": "amorphous SiO₂ with 4.1 OH per nm²", "series": ["Adsorption of compounds of Co on amorphous SiO₂ with 4.1 OH per nm², changing the ligands", "Adsorption of Co(CO)3(NO) on hydroxylated amorphous oxides, changing the oxide", "Adsorption of Co(CO)3(NO) on hydroxylated SiO₂, changing its form and face", "Adsorption of Co(CO)3(NO) on the metals, nitrides and oxides that meet in selective deposition, changing the surface"], "definition": "The energy of the slab with one adsorbate, less those of the relaxed clean slab and the free adsorbate, so that a negative one means binding. It has no zero-point, thermal or spin–orbit term.", "method": "Plane-wave PAW DFT, with a dipole correction and Gaussian smearing of 0.01 eV, extrapolated to none. r²SCAN+rVV10 relaxed the slabs at a cutoff of 570 eV with the Γ point. rev-vdW-DF2, RPBE-D3, HSE06-D3 and ωB97M-V are self-consistent single points on those structures, at 510 eV (570 for ωB97M-V). D3 is the dftd3 library's, with zero damping for RPBE and Becke–Johnson damping for HSE06. The free adsorbate is in a box, at Γ, relaxed from a conformer that the learned potential OrbMol chose. The DFT code's cutoffs are the middle of a smooth edge, and its single points have its search for lower electronic states. The slab's runs have no spin, and that with the adsorbate was tested for a magnetic state.", "slab": "The slab was cut from a glass that the learned potential PET-MAD-S 1.6 quenched from the melt, and that r²SCAN+rVV10 relaxed to zero stress. Its lower part is held, and the cut bonds there are capped with H or OH. That potential chose which silanols to condense, and annealed the top, and r²SCAN+rVV10 then chose among several forms. Its cell has 60 O, 29 Si and 12 H, and one adsorbate on one side, which is 0.69 per nm².", "search": "The learned potential PET-MAD with D3 and another learned potential proposed poses from 240 starts and 48 further moves. DFT took a few steps in 10 trials, and went on to relax 4. The search was for the whole molecule, and didn't look for its reactions, whose products may lie much lower. Starts were put in contact, so a barrier may lie between the gas and a structure here.", "known_errors": "Against 14 measured energies of small molecules on hydroxylated silica, r²SCAN+rVV10 failed our check. It missed them by 0.51 eV on average (95% of their mean), mostly binding too strongly, and changes between like cases by 0.30 eV (326%). The other methods' errors in the energies were 83% in rev-vdW-DF2, 78% in RPBE-D3, 101% in HSE06-D3 and 93% in ωB97M-V. All but one of those cases set a powder against the best site of a small patch of glass, which has deep hollows and strained Si. They leave out additions across a Si–O bond, by a rule made after the first results. On quartz, the one crystal, r²SCAN+rVV10's error was 5%. None of those adsorbates had Co. In 76 adsorptions of molecules on silicon and, less often, its oxide and nitride, mostly weak ones, the mean differences from our values corrected to CCSD(T) were 8% (0.05 eV) for r²SCAN+rVV10, 10% for rev-vdW-DF2, 12% for ωB97M-V, 15% for RPBE-D3 and 17% for HSE06-D3. In 70 random cases, two searches that were at least as thorough as this one differed by over 0.05 eV in five (by up to 1.2 eV, or about 50%), and in a sixth only one of them found a minimum with the molecule whole. So a lower structure is missed in a few per cent or more. In 25 cases, 1.3 to 2 times the area moved the energy by 0.02 eV on average (1%), and 0.19 at most. In 27 cases on nine crystalline faces, a slab half as thick again moved it by 0.01 eV on average (1%) and 0.08 at most, but on rutile TiO₂(110) the thickness moved it by up to 0.3 eV (12%). ", "notes": ["This is one patch of 1.5 nm² of one glass, whose sites differ from each other and from other patches'. It has strained small rings, and hollows about 5 Å deep.", "The energies here count from a higher, metastable form."], "adsorption_energy_eV": {"r²SCAN+rVV10": -0.71, "rev-vdW-DF2": -0.57, "RPBE-D3": -0.56, "HSE06-D3": -0.75, "ωB97M-V": -0.71}, "agreement": "The 5 functionals agree on the sign. They span 0.19 eV, or 27% of r²SCAN+rVV10's value.", "log10_of_the_desorption_rate_per_s": {"about": "Only an estimate, which takes the binding energy for the barrier. Its prefactor of 1e16 per second is assumed, and could be off by two or three powers of ten. Each 0.1 eV of error in the energy is about another, and r²SCAN+rVV10 mostly binds too strongly, so the true rate is probably higher, and may lie outside the range. A reaction may come first.", "150 °C": {"r²SCAN+rVV10": 8, "range_over_the_functionals": [7, 9]}, "300 °C": {"r²SCAN+rVV10": 10, "range_over_the_functionals": [9, 11]}}, "in_r²SCAN+rVV10": {"geometry": {"about": "A bond here is a distance within 0.4 Å of the sum of two covalent radii, or 0.3 Å with H.", "binding": "No atom of it is within bonding distance of the surface. It accepts 1 hydrogen bond.", "hydrogen_bonds_ang": [{"surface O–H···O": 1.92}], "height_of_its_lowest_O_over_the_outermost_O_ang": -3.27, "its_most_changed_bonds_free_and_adsorbed_ang": {"Co–C": [[1.782, 1.753], [1.782, 1.802], [1.782, 1.784]], "C–O": [[1.141, 1.151], [1.141, 1.138], [1.141, 1.14]]}, "largest_move_in_the_slab_but_for_H_ang": {"O": 0.14}, "shortest_distance_to_its_periodic_images_ang": 8.36}, "parts_of_the_energy_eV": {"straining_the_slab": 0.02, "straining_the_adsorbate": 0.05, "joining_the_two_in_those_shapes": -0.78}, "rVV10's_term_within_the_whole_eV": -0.48, "bader_charges_e": {"net_on_the_adsorbate's_atoms": 0.0, "at_its_closest_bonds_before_and_after": {"surface H (which had bonds to 1 O)": [0.62, 0.65], "adsorbate O (which had bonds to 1 C)": [-1.18, -1.22]}}, "dipole_of_the_free_adsorbate_debye": 0.54, "shift_of_the_vacuum_level_on_adsorption_eV": 0.05, "structure": {"about": "In Å, from the slab's nearest atom, with z along the outward normal.", "cell_ang": [[12.048, 0.0, 0.0], [-0.184, 12.041, 0.0], [0.0, 0.0, 32.0]], "adsorbate": ["Co 4.44 0.05 -0.37", "C 5.17 -0.65 1.12", "O 5.55 -1.06 2.11", "C 4.39 1.77 0.10", "O 4.32 2.87 0.38", "C 2.79 -0.52 -0.20", "O 1.70 -0.89 -0.11", "N 5.00 -0.17 -1.90", "O 5.23 -0.25 -3.02"], "nearest_atoms_of_the_slab": ["H 0.00 0.00 0.00", "O -0.73 0.63 -0.07", "O 7.42 -1.99 -2.40", "H 7.91 -1.04 0.11", "O 7.71 -1.99 0.25", "O 4.37 2.31 -4.34", "O 2.51 4.80 -1.06", "O 4.64 -0.98 -5.95", "O 7.35 2.69 -0.57", "O 6.78 -2.10 -5.11", "O 1.95 -0.15 -3.28", "O 2.22 2.44 -2.20", "H 7.27 3.63 -0.79", "O 8.18 1.33 -2.75", "O 4.82 5.97 -0.98", "Si 7.87 -2.30 -3.92", "Si 1.42 3.73 -1.57", "Si 3.62 5.56 -1.97", "O -0.53 -3.79 -0.18", "Si -0.62 1.90 -1.09", "Si 1.43 1.40 -3.18", "Si 5.62 -2.21 -6.26", "O -0.08 1.41 -2.57", "O 6.65 3.27 -3.43", "O 4.22 4.54 -3.07", "Si 7.90 2.36 -3.96", "O 7.57 1.69 -5.39", "O 8.60 0.41 -0.28"]}}, "orbital_levels_from_the_vacuum_eV": {"about": "A thin slab's edges differ from a thick crystal's, and may be those of either face. An empty level within 1.2 eV of the vacuum is left out.", "r²SCAN+rVV10": {"clean_slab_over_the_whole_zone": {"highest_filled": -8.15, "lowest_empty": -1.94}, "free_adsorbate": {"highest_filled": -6.6, "lowest_empty": -3.25}, "with_the_adsorbate_on_the_mesh": {"highest_filled": -6.56, "lowest_empty": -3.35, "shares_of_those_on_the_adsorbate": [0.98, 0.98]}}, "HSE06": {"clean_slab_over_the_whole_zone": {"highest_filled": -9.09, "lowest_empty": -1.75}, "free_adsorbate": {"highest_filled": -7.08, "lowest_empty": -2.65}, "with_the_adsorbate_on_the_mesh": {"highest_filled": -7.0, "lowest_empty": -2.68, "shares_of_those_on_the_adsorbate": [0.98, 0.98]}}}, "runs_below": "They are those on the slab with its adsorbate, and any that ran out of memory. The references' had like inputs, and are left out with their warnings. The first steps were stopped after six on purpose, which the DFT code can call a failure.", "run_times": ["relaxations with a learned potential, and not DFT (110 atoms): 49 s on one shared H100.", "search for poses with the learned potential PET-MAD-S 1.6.0 and D3 (110 atoms): 1,401 s on 16 vCPUs (AMD EPYC).", "r²SCAN+rVV10 first steps from several poses in the DFT code, 3 runs (110 atoms): 136 to 403 s each on 8 vCPUs (AMD EPYC).", "r²SCAN+rVV10 relaxation, 4 runs (110 atoms): 202 to 417 s each on 8 vCPUs (AMD EPYC).", "run in the DFT code that needed more memory, 2 runs: 127 to 133 s each on 8 vCPUs (AMD EPYC).", "r²SCAN+rVV10 single point, 2 runs (110 atoms): 160 to 199 s each on 16 vCPUs (AMD EPYC).", "rev-vdW-DF2 and RPBE single points (110 atoms): 45 s on 8 vCPUs (AMD EPYC).", "HSE06 single point (110 atoms): 16 s on one H200.", "ωB97M-V single point (110 atoms): 44 s on one H200."]}